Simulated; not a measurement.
{"formula": "La2Pt4GaAs3", "space_group": "P-4m2", "property": "optical response and colour of a metal", "method": {"name": "r²SCAN", "program": "dft", "known_error": "In our tests on 21 metals, its reflectance near 633 nm missed the measured one by 4 percentage points in the median, but by 19 to 28 in copper, TiN and AuAl₂, and in an earlier test by 38 in VN."}, "notes": ["The spectrum is that of independent particles, without local fields or spin–orbit coupling. The free electrons' damping isn't calculated, but taken as 0.1 eV. The transitions between bands are smeared by 0.1 eV, and their lifetimes, which would smooth peaks and dips, are left out.", "A reflectance is a flat surface's at normal incidence, and the colour is that of its mirror reflection in daylight. They and ε are means over polarisations. The film is free-standing and has that mean ε, and the sunlight is AM1.5G. The sphere is far smaller than the wavelength, and a value for a range is a mean over photon energy.", "r²SCAN misplaces the f levels of La, so the transitions from or to them are unreliable.", "The lowest plasmon is taken as the first energy at which ε₁ rises through zero with an ε₂ under 2, or under 5 if that zero is sharp. The strongest peak of energy loss can lie far higher. Over 8 eV ε₁ often grazes zero, so the plasmon can be many eV wide, and another zero could have counted. Its energy hasn't been tested against measurement."], "structure": {"cell": {"a": 4.398, "c": 10.131}, "sites": [["La", "2g", 0, 0.5, 0.2457], ["Pt", "1a", 0, 0, 0], ["Pt", "1b", 0.5, 0.5, 0], ["Pt", "2g", 0, 0.5, 0.6231], ["Ga", "1c", 0.5, 0.5, 0.5], ["As", "1d", 0, 0, 0.5], ["As", "2g", 0, 0.5, 0.8674]], "relaxed_in": "r²SCAN", "starting_structure": "a calculated one from the Alexandria database"}, "values": {"unscreened_plasma_energy_of_free_electrons_eV": 4.07, "least_unscreened_plasma_energy_over_polarisations_eV": 3.43, "polarisation_of_plasmon_and_onset": "across c", "lowest_plasmon_eV": 13.43, "interband_onset_eV": null, "reflectance_percent": {"450 nm": 44, "550 nm": 44, "633 nm": 49, "650 nm": 49}, "permittivity_at_633_nm": {"ε1": 2.3, "ε2": 17}, "interband_ε2": {"0.5 eV": 61, "0.75 eV": 32, "1 eV": 22, "1.25 eV": 13, "1.5 eV": 12, "2 eV": 16, "3 eV": 11, "5 eV": 8.4}, "colour_CIELAB": {"L*": 73, "a*": 1, "b*": 2, "C*": 2}, "sunlight_absorbed_by_an_opaque_piece_percent": 48, "daylight_through_a_10_nm_film_percent": 30, "width_of_hyperbolic_range_eV": 0.0, "absorption_of_a_small_sphere_in_water_um2_per_um3": {"400 to 700 nm": 16, "700 to 1350 nm": 8.2}, "mean_interband_ε2_from_800_to_2500_nm": 24}, "ground_state": {"method": "r²SCAN", "program": "dft", "energy_above_hull_meV_per_atom": 88, "magnetic_order": "none"}, "notes_on_the_results": {"notes": ["The free electrons' plasma energy is 4.07 eV (4.4 across c and 3.4 along c). The plasmon is given for light polarised across c, where the crystal conducts best. That polarisation's ε₁ first rises through zero at 1.38 eV, but with an ε₂ of 13 that is too damped to count as a plasmon. The lowest zero that is sharp, or has little loss, is the plasmon at 13.43 eV.", "Up to 8 eV, the mean ε₂ of the transitions between bands has a local peak of 18 at 1.9 eV. For light polarised across c, the ε₂ of the transitions between bands is already over 1 at 0.3 eV, the lowest energy that is looked at, so no onset is given. A clear window, in which it stays under 1 just above the plasmon, is looked for only where the plasmon lies under 5 eV.", "Between 0.5 and 5 eV, a small sphere of it in water absorbs with its most prominent peak at 1.39 eV, where its cross-section for each volume is 11 μm² per μm³ and ε is −2.7 + 13i for the polarisation that absorbs most. By 5 eV that cross-section has risen further, to 48. The sphere's plasmon needs ε₁ near −3.5 and a small ε₂.", "From 6.50 eV to 7.09 eV, ε₁ is negative for one polarisation and positive for another, and that is the widest of several such stretches. But to count as hyperbolic it has to be larger in size than ε₂ in both, and no such range is 0.05 eV wide. Within that stretch it comes nearest at 6.72 eV, where ε is −0.67 + 8.3i across c and 0.61 + 7.6i along c."]}, "run_times": {"this_property": ["r²SCAN single point with independent-particle optics (10 atoms, 294 k-points, 147-point k-mesh for the optics, 179 bands, k·p interpolation between the k-points): 1.9 min on 4 vCPUs (AMD EPYC)."]}}